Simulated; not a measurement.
{"formula": "CeRhH", "space_group": "Cmc2_1", "property": "electric field gradients and quadrupole couplings", "method": {"name": "r²SCAN", "program": "dft", "known_error": "In our tests on 74 crystals, none a known magnet or with a U, 83 quadrupole couplings lay typically 10% from the measured ones, but small ones can be far off, and in four salts with nearly degenerate d orbitals Fe's Mössbauer splittings were mostly 1.6 to 3 times too large."}, "notes": ["The gradients are for atoms at rest. Vzz is the tensor's principal value of largest size. A coupling is the size of eQVzz/h, for the isotope's tabulated quadrupole moment Q (Stone, IAEA, INDC(NDS)-0833, 2021).", "Spin–orbit coupling is left out, which can move the gradients at and beside Ce. In our tests it moved some heavy elements' by next to nothing, and Bi's in Bi₂Se₃ by over half.", "The gradients are those of the magnetic state, whose order, uneven filling of the orbitals or slight distortion can give a site a gradient or an asymmetry that the structure's symmetry forbids. Where it makes a site's atoms differ, the largest is given. An NQR line leaves out the hyperfine field of that order, which would split it.", "Our tests had no ²H.", "The remaining notes are on the crystal's structure and ground state.", "r²SCAN leaves the 4f electron of trivalent Ce at the Fermi level, which can make an insulator a metal. A partly filled 4f shell has several states in r²SCAN, and a calculation can end in one that is up to 0.1 eV per atom above the lowest.", "r²SCAN can give a metal moments that are too large, or that the real one lacks, and can choose the wrong order."], "caution": "Some of these results are doubtful; see the notes after them.", "structure": {"cell": {"a": 3.831, "b": 13.092, "c": 4.054}, "sites": [["Ce", "4a", 0, 0.123, 0], ["Rh", "4a", 0, 0.417, 0.0347], ["H", "4a", 0, 0.3021, 0.8506]], "relaxed_in": "r²SCAN", "starting_structure": "a calculated one from the Alexandria database"}, "values": {"sites": {"Ce": {"Vzz_1e21_V_per_m2": null}, "Rh": {"Vzz_1e21_V_per_m2": -21.5, "asymmetry": 0.53}, "H": {"Vzz_1e21_V_per_m2": 0.93, "asymmetry": 0.05, "Vzz_axis": "towards a neighbouring Rh", "isotope": "2H", "quadrupole_coupling_size_MHz": 0.064, "highest_NQR_line_MHz": 0.049}}}, "ground_state": {"method": "r²SCAN", "program": "dft", "energy_above_hull_meV_per_atom": 53, "magnetic_order": "ferromagnetic", "kind_of_order_is_decided_in_this_method": false}, "notes_on_the_results": {"notes": ["In 10²¹ V/m², Vzz comes out as −9.01 (asymmetry 0.37) at Ce. That isn't given as a value, since the f shell may be partly filled, and this calculation can't be relied on for which of its orbitals are filled.", "Among the atoms of H, Vzz lies along 2 different directions.", "At Rh, a coarser mesh of k-points may change the gradient by up to a quarter, or by 0.04 × 10²¹ V/m² where it is small.", "The remaining notes are on the crystal's structure and ground state.", "The magnetic order is undecided, since the states that were compared may fill their orbitals differently."]}, "run_times": {"this_property": ["r²SCAN single point with electric field gradients, 2 runs (6 atoms, spin-polarised): 5.5 min (1,944 k-points) and 8.4 min (3,822 k-points) on 16 vCPUs (Intel Xeon)."]}}